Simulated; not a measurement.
{"formula": "La3AlC", "space_group": "Pm-3m", "property": "optical response and colour of a metal", "method": {"name": "r²SCAN", "program": "dft", "known_error": "In our tests on 21 metals, its reflectance near 633 nm missed the measured one by 4 percentage points in the median, but by 19 to 28 in copper, TiN and AuAl₂, and in an earlier test by 38 in VN."}, "notes": ["The spectrum is that of independent particles, without local fields or spin–orbit coupling. The free electrons' damping isn't calculated, but taken as 0.1 eV. The transitions between bands are smeared by 0.1 eV, and their lifetimes, which would smooth peaks and dips, are left out.", "A reflectance is a flat surface's at normal incidence, and the colour is that of its mirror reflection in daylight. They and ε are means over polarisations. The film is free-standing and has that mean ε, and the sunlight is AM1.5G. The sphere is far smaller than the wavelength, and a value for a range is a mean over photon energy.", "r²SCAN misplaces the f levels of La, so the transitions from or to them are unreliable.", "The lowest plasmon is taken as the first energy at which ε₁ rises through zero with an ε₂ under 2, or under 5 if that zero is sharp. The strongest peak of energy loss can lie far higher."], "structure": {"cell": {"a": 5.219}, "sites": [["La", "3c", 0, 0.5, 0.5], ["Al", "1a", 0, 0, 0], ["C", "1b", 0.5, 0.5, 0.5]], "relaxed_in": "r²SCAN", "starting_structure": "a calculated one from the Materials Project"}, "values": {"unscreened_plasma_energy_of_free_electrons_eV": 2.29, "lowest_plasmon_eV": 7.35, "interband_onset_eV": null, "reflectance_percent": {"450 nm": 47, "550 nm": 50, "633 nm": 57, "650 nm": 58}, "permittivity_at_633_nm": {"ε1": -4.0, "ε2": 19}, "interband_ε2": {"0.5 eV": 31, "0.75 eV": 25, "1 eV": 21, "1.25 eV": 23, "1.5 eV": 22, "2 eV": 18, "3 eV": 9.5, "5 eV": 7.5}, "plasmonic_quality_−ε1/ε2_at_633_nm": 0.21, "colour_CIELAB": {"L*": 77, "a*": 4, "b*": 4, "C*": 6}, "sunlight_absorbed_by_an_opaque_piece_percent": 48, "daylight_through_a_10_nm_film_percent": 31, "absorption_of_a_small_sphere_in_water_um2_per_um3": {"400 to 700 nm": 21, "700 to 1350 nm": 5.3}, "mean_interband_ε2_from_800_to_2500_nm": 24}, "ground_state": {"method": "r²SCAN", "program": "dft", "energy_above_hull_meV_per_atom": 37, "magnetic_order": "none"}, "notes_on_the_results": {"notes": ["The mean ε₁ first rises through zero at 0.53 eV, but with an ε₂ of 34 that is too damped to count as a plasmon. The lowest zero that is sharp, or has little loss, is the plasmon at 7.35 eV.", "Up to 8 eV, the mean ε₂ of the transitions between bands has local peaks of 13 at 4.6 eV and 4.2 at 7.8 eV. It is already over 1 at 0.3 eV, the lowest energy that is looked at, so no onset is given. A clear window, in which it stays under 1 just above the plasmon, is looked for only where the plasmon lies under 5 eV.", "Between 0.5 and 5 eV, a small sphere of it in water absorbs with its most prominent peak at 3.88 eV, where its cross-section for each volume is 48 μm² per μm³ and ε is 0.18 + 6.6i. By 5 eV that cross-section has risen further, to 70. The sphere's plasmon needs ε₁ near −3.5 and a small ε₂."]}, "run_times": {"this_property": ["r²SCAN single point with independent-particle optics (5 atoms, 500 k-points, 76 empty bands): 83 s on 4 vCPUs (AMD EPYC)."]}}